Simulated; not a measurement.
{"title": "On fluorinated monoclinic HfO₂(-111), with 18.3 F per nm², one Hf atom takes 2 CO", "sort": "ligand addition", "process": "A model of a step in thermal atomic layer etching. Materials and reagents are varied systematically, so this pair needn't be a known or workable etch.", "surface": "fluorinated monoclinic HfO₂(-111), with 18.3 F per nm². The reacting atom is one of the top Hf atoms, chosen for its bonds to F. As prepared it has 5 F and 3 O as neighbours, of which 1 F is terminal. But the starting surface here is a rebuilt form that a search found, 1.19 eV below the prepared one in r²SCAN+rVV10, in which the Hf atom has already come out onto the surface, 6.3 Å from its site, and has 6 F as neighbours. An O and an F have also traded sites 8 Å from that atom, which gives 0.2 eV of that gain.", "notation": "Each energy is that of its equation's right side less the left, so it's negative where energy is released. What isn't in square brackets is a gas.", "series": [{"series": "On fluorides and fluorinated surfaces, a metal atom takes 2 CO", "what_changes": "the surface", "here": "fluorinated monoclinic HfO₂(-111), with 18.3 F per nm²"}, {"series": "On surfaces of HfO₂ that end in a halide, a metal atom takes 2 CO", "what_changes": "the face or the site", "here": "fluorinated monoclinic HfO₂(-111), with 18.3 F per nm²"}, {"series": "On fluorinated monoclinic HfO₂(-111), with 18.3 F per nm², one Hf atom takes 2 of a neutral base", "what_changes": "the ligand", "here": "CO"}, {"series": "On fluorinated monoclinic HfO₂(-111), with 18.3 F per nm², one Hf atom takes one CO after another", "what_changes": "their number", "here": 2}], "method": {"slab": "The slab was cut from the bulk crystal, with 3 trilayers, of which the lowest is held. Some of the top layer's O were each exchanged for two F, at places that were sought with the learned potential PET-MAD and ranked in r²SCAN+rVV10. That layer is an oxyfluoride, with about a quarter of the F below the surface. Its back has the same ending, which is held too. For this record DFT relaxed all but the 48 held atoms of the slab's 132 (Hf₃₆O₄₈F₄₈), in a periodic cell of 11.87 by 12.09 Å at 114° (1.31 nm²) that is 30 Å high.", "dft": "Plane-wave PAW DFT in our DFT code, with a cutoff of 570 eV (around which the plane waves fade out), the Γ point alone, Gaussian smearing of 0.02 eV and a dipole correction. Each gas is one molecule in a box, at the same cutoff. Structures were converged on r²SCAN+rVV10's own forces, to 0.03 eV/Å unless a doubt says otherwise, by our optimiser, in which a learned potential only chooses the next point. Each energy is then a single point with a search for lower electronic states, magnetic ones included. The values in HSE06-D3(BJ), rev-vdW-DF2, RPBE and ωB97M-V are such single points on r²SCAN+rVV10's structures, and not those methods' own minima or saddles. RPBE has no dispersion term, so can put a state that dispersion binds, as it does a large adsorbed molecule, far too high.", "search": "Each changed surface was searched with the potential PET-MAD-S 1.6, learned from r²SCAN without spin, with D3(BJ) added, in 432 to 816 relaxations from random starts, short hot dynamics, ligands placed anew and hops of anions. Only forms in which every ligand is whole and bonded to the reacting atom, and no other metal atom has moved by over 1.6 Å, were counted. Those counts include a deeper search, from new starts and with more moves of anions, for the starting surface, the surface with 1 CO on its Hf atom, the surface with 2 CO on its Hf atom and the surface without its Hf atom and 4 F. The prepared surface stays the start unless DFT puts another form over 0.1 eV lower. For the surface with 1 CO on its Hf atom, DFT also relaxed a form that was found from another start, or on the matching slab of Zr. A further search began from a form of the state before that DFT had relaxed. More starts were then made from these states' forms and their relatives' (with other ligands, or more or fewer, on this slab or a like one), and most were first relaxed and ranked with a second learned potential. Such a start led DFT to the given form of [the starting surface] and [the surface without its Hf atom and 4 F]. This record's counts and times leave out that ranking, and the starts that weren't kept. Molecules' shapes and spins were searched with the learned potential OrbMol-v2. DFT relaxed the lowest one or few of each, and its own lowest is given. A lower form may exist."}, "known_errors": ["This sort of step hasn't been checked against measurements on surfaces.", "A search with twice the effort and another seed led DFT to a form of one of the changed surfaces over 0.1 eV lower in 11 of 46 repeated cases (by up to 1.33 eV). Those repeats were made without any deeper search. On halides, slabs with 1.5 to 2.1 times the atoms changed 12 cases' energies by 0.076 eV on average (2.1% of their mean size), and by at most 0.22. VASP, on the same structures and where it found the same total moments, changed 26 cases' energies by 0.035 eV on average (1.3% of their mean size), and by at most 0.18. A finer k-mesh changed 24 cases' energies by 0.007 eV on average (0.2% of their mean size), and by at most 0.08.", "With two or more ligands on the atom, one search alone can miss a far lower form. ", "Molecules and crystals passed our check of the changes between like cases, against measured or tabulated enthalpies, which include the vibrations that these energies lack. r²SCAN+rVV10's mean errors, with their shares of the enthalpies' mean size, were 0.17 eV (5%) for 19 sublimations of halides, 0.10 eV (9%) for 13 gaseous dimers and adducts, 0.31 eV (33%) for 9 gas reactions that each exchange two to four F for Cl (half of it from InF₃ alone) and 0.33 eV (35%) for 4 reactions that form gaseous acetylacetonates. In the first two groups its values mostly lie above the enthalpies. On r²SCAN+rVV10's structures the four shares were 4, 8, 50 and 52% in HSE06-D3(BJ); 11, 10, 39 and 46% in rev-vdW-DF2; 43, 42, 41 and 53% in RPBE; 4, 5, 35 and 24% in ωB97M-V.", "Energies are electronic ones, extrapolated to no smearing, with no zero-point, thermal or entropy terms and no spin–orbit coupling. They hold for this slab and coverage, and the slab's size wasn't varied for this case.", "These are differences between minima. No barrier was calculated, nor any decomposition of the ligands, and each gas is the one written molecule, though some would condense or form larger ones."], "values": [{"quantity": "energy to take up the last ligand", "definition": "[the surface with 1 CO on its Hf atom] + CO → [the surface with 2 CO on its Hf atom]", "eV": {"r²SCAN+rVV10": -0.39, "HSE06-D3(BJ)": -0.34, "rev-vdW-DF2": -0.3, "RPBE": -0.01, "ωB97M-V": -0.33}, "agreement": "The 4 methods with dispersion agree on the sign, and span 0.09 eV, or 23% of r²SCAN+rVV10's value."}, {"quantity": "energy for the atom to leave with its ligands", "definition": "[the surface with 2 CO on its Hf atom] → [the surface without its Hf atom and 4 F] + HfF₄(CO)₂", "eV": {"r²SCAN+rVV10": 2.94, "HSE06-D3(BJ)": 2.66, "rev-vdW-DF2": 2.15, "RPBE": 0.16, "ωB97M-V": 2.97}, "agreement": "The 4 methods with dispersion agree on the sign, and span 0.82 eV, or 28% of r²SCAN+rVV10's value. RPBE, without dispersion, has the same sign as r²SCAN+rVV10."}, {"quantity": "energy for the atom to leave as its plain halide", "definition": "[the starting surface] → [the surface without its Hf atom and 4 F] + HfF₄", "eV": {"r²SCAN+rVV10": 2.78, "HSE06-D3(BJ)": 2.59, "rev-vdW-DF2": 2.19, "RPBE": 1.03, "ωB97M-V": 2.87}, "agreement": "The 4 methods with dispersion agree on the sign, and span 0.68 eV, or 24% of r²SCAN+rVV10's value. RPBE, without dispersion, has the same sign as r²SCAN+rVV10."}, {"quantity": "energy of the whole removal from this site", "definition": "[the starting surface] + 2 CO → [the surface without its Hf atom and 4 F] + HfF₄(CO)₂", "eV": {"r²SCAN+rVV10": 2.12, "HSE06-D3(BJ)": 2.04, "rev-vdW-DF2": 1.69, "RPBE": 0.87, "ωB97M-V": 2.3}, "agreement": "The 4 methods with dispersion agree on the sign, and span 0.61 eV, or 29% of r²SCAN+rVV10's value. RPBE, without dispersion, has the same sign as r²SCAN+rVV10."}], "notes": ["In the search for the surface with 1 CO on its Hf atom, the learned potential met a form 0.23 eV below the given one, in which a ligand broke up or bonded to another atom than a metal's, and which DFT didn't calculate. That form was passed over, so the state may be metastable.", "With 1 CO, 1 of the surface's own O has changed site. That state's energy includes this, on which the methods can differ much.", "With 2 CO, 1 of the surface's own O has changed site. That state's energy includes this, on which the methods can differ much."], "states": {"about": "All of these are r²SCAN+rVV10's, unless a key names another method. An atom's number is its place in the cell, and a bonded neighbour is any atom within about 1.3 times the sum of the covalent radii. A slab's gap and edges are those of the whole thin slab at its k-points, surface states and underside included, so they aren't the material's own. Where a molecule has no bound empty level, its LUMO is a state of its box. The dipole is the whole cell's, and is positive where its positive end is on top. Numbers differ from state to state. Positions are those of the reacting atom, its ligands and their bonded neighbours, or of the atoms around a vacancy, with the vacuum along +z.", "each": [{"state": "the starting surface", "formula": "Hf₃₆O₄₈F₄₈", "other_starts_relaxed_by_dft_lie_higher_by_eV": [0.22, 0.35, 0.62, 0.67, 0.68, 0.76, 0.77, 0.9, 1.19], "bonded_neighbours_Å": {"Hf112": "F127 1.88, F131 1.89, F95 1.89, F125 2.19, F130 2.20, F128 2.22"}, "bonds_that_tie_it_to_the_surface_Å": {"Hf112": [2.19, 2.2, 2.22]}, "bader_charges_e": {"Hf112": 2.85}, "gap_eV": {"r²SCAN+rVV10": 5.09, "HSE06-D3(BJ)": 6.27}, "band_edges_from_the_vacuum_eV": {"r²SCAN+rVV10": {"highest_filled": -9.91, "lowest_empty": -4.83}, "HSE06-D3(BJ)": {"highest_filled": -10.78, "lowest_empty": -4.51}}, "dipole_e_Å": -0.24, "positions_Å": "F95 0.26 -3.77 18.75; Hf112 -0.50 -2.18 18.07; F125 -1.22 -0.74 16.59; F127 -1.98 -1.86 19.19; F128 0.85 -2.43 16.33; F130 -1.84 -3.41 16.84; F131 0.70 -0.86 18.68"}, {"state": "the surface with 1 CO on its Hf atom", "formula": "Hf₃₆CO₄₉F₄₈", "other_starts_relaxed_by_dft_lie_higher_by_eV": [0.29, 0.43, 0.43, 0.61, 0.62, 1.43, 1.44, 1.46, 1.48], "bonded_neighbours_Å": {"Hf112": "F101 1.88, F117 1.88, F130 2.00, F121 2.09, F122 2.11, C133 2.49"}, "bonds_that_tie_it_to_the_surface_Å": {"Hf112": [2.0, 2.09, 2.11]}, "ligands'_bonds_to_metal_atoms_Å": ["CO: C133–Hf112 2.49"], "rise_from_its_starting_place_Å": -0.18, "bader_charges_e": {"Hf112": 2.85, "C133": 1.18, "sum over the ligands": 0.08}, "gap_eV": {"r²SCAN+rVV10": 4.72, "HSE06-D3(BJ)": 6.08}, "dipole_e_Å": 0.63}, {"state": "the surface with 2 CO on its Hf atom", "formula": "Hf₃₆C₂O₅₀F₄₈", "other_starts_relaxed_by_dft_lie_higher_by_eV": [0.09, 0.14, 0.15, 0.23, 1.65, 1.7, 1.98, 1.98], "bonded_neighbours_Å": {"Hf112": "F117 1.90, F101 1.90, F130 2.05, F121 2.10, F122 2.12, C133 2.49, C135 2.55"}, "bonds_that_tie_it_to_the_surface_Å": {"Hf112": [2.05, 2.1, 2.12]}, "ligands'_bonds_to_metal_atoms_Å": ["CO: C133–Hf112 2.49", "CO: C135–Hf112 2.55"], "rise_from_its_starting_place_Å": -0.1, "bader_charges_e": {"Hf112": 2.83, "C133": 1.19, "C135": 1.2, "sum over the ligands": 0.14}, "gap_eV": {"r²SCAN+rVV10": 4.82, "HSE06-D3(BJ)": 6.18}, "band_edges_from_the_vacuum_eV": {"r²SCAN+rVV10": {"highest_filled": -8.3, "lowest_empty": -3.48}, "HSE06-D3(BJ)": {"highest_filled": -9.16, "lowest_empty": -2.99}}, "dipole_e_Å": 0.95, "positions_Å": "F101 0.97 -2.85 18.99; Hf112 -0.44 -2.09 17.97; F117 -1.41 -1.08 19.24; F121 0.87 -2.42 16.36; F122 -1.11 -0.66 16.56; F130 -1.74 -3.28 16.91; C133 1.04 -0.12 18.30; O134 1.65 0.77 18.61; C135 -1.47 -3.83 19.52; O136 -1.87 -4.56 20.27"}, {"state": "CO", "formula": "CO", "bader_charges_e": {"C1": 1.21}}, {"state": "the surface without its Hf atom and 4 F", "formula": "Hf₃₅O₄₈F₄₄", "other_starts_relaxed_by_dft_lie_higher_by_eV": [0.29, 0.32, 0.35, 0.35, 0.69, 0.93, 1.0, 1.0, 1.02, 1.18], "bonded_neighbours_Å": {"F124": "Hf105 1.89", "F126": "Hf111 1.89", "F121": "Hf103 1.89", "Hf105": "F124 1.89, F100 2.22, O93 2.11, O110 2.14, O88 2.18, O86 2.21, O80 2.23", "F123": "Hf106 1.90", "Hf112": "F127 1.87, F116 2.10, F99 2.22, F113 2.43, O85 2.05, O110 2.12, O88 2.14", "Hf106": "F123 1.90, F119 2.18, O89 2.10, O108 2.12, O85 2.14, O91 2.23, O79 2.27"}, "gap_eV": {"r²SCAN+rVV10": 5.04, "HSE06-D3(BJ)": 6.23}, "dipole_e_Å": -0.01, "positions_Å": "Hf105 -3.50 9.35 14.50; Hf106 2.61 13.06 14.53; Hf112 -0.61 10.79 15.18; F121 -6.46 10.78 16.63; F123 2.82 12.85 16.41; F124 -3.72 9.42 16.38; F126 -7.11 7.24 16.94"}, {"state": "HfF₄(CO)₂", "formula": "HfC₂O₂F₄", "bonded_neighbours_Å": {"Hf1": "F2 1.90, F4 1.90, F5 1.92, F3 1.92, C6 2.67, C8 2.67"}, "bader_charges_e": {"Hf1": 2.78, "F2": -0.7, "F3": -0.72, "F4": -0.7, "F5": -0.72, "C6": 1.2, "C8": 1.2}, "homo_lumo_gap_eV": {"r²SCAN+rVV10": 6.53, "HSE06-D3(BJ)": 8.08}, "positions_Å": "Hf1 7.57 9.57 7.55; F2 6.60 8.20 6.67; F3 6.70 9.89 9.23; F4 7.13 11.03 6.41; F5 9.43 9.20 7.29; C6 8.85 11.66 8.61; O7 9.36 12.57 9.01; C8 8.05 7.39 9.00; O9 8.21 6.44 9.57"}, {"state": "HfF₄", "formula": "HfF₄", "bonded_neighbours_Å": {"Hf1": "F5 1.89, F2 1.89, F4 1.89, F3 1.89"}, "bader_charges_e": {"Hf1": 2.78, "F5": -0.69}}]}, "run_times": ["r²SCAN+rVV10 relaxation in our DFT code, with the learned potential PET-MAD choosing the steps, 45 runs (127 to 136 atoms): 49 to 606 s each on 16 vCPUs (AMD EPYC, AMD EPYC 9755, Intel Xeon, Intel Xeon 6975P-C).", "r²SCAN+rVV10 single point in our DFT code, with a search for lower electronic states, 45 runs (127 to 136 atoms): 107 to 409 s each on 16 vCPUs (AMD EPYC, AMD EPYC 9755, AMD EPYC 9R45, Intel Xeon, Intel Xeon 6975P-C).", "search for low forms with the learned potential PET-MAD and D3(BJ), 12 runs (127 to 136 atoms): 800 to 7,821 s each on 16 vCPUs (AMD EPYC, Intel Xeon).", "search for low forms with the learned potential PET-MAD and D3(BJ), 2 runs (132 atoms): 2,645 to 3,143 s each on 32 vCPUs (AMD EPYC).", "rev-vdW-DF2 single point in our DFT code, with a search for lower electronic states, 5 runs (127 to 136 atoms): 71 to 235 s each on 16 vCPUs (AMD EPYC, AMD EPYC 9755, Intel Xeon).", "RPBE single point in our DFT code, with a search for lower electronic states, 5 runs (127 to 136 atoms): 51 to 153 s each on 16 vCPUs (AMD EPYC, AMD EPYC 9755).", "HSE06-D3(BJ) single point in our DFT code, with a search for lower electronic states, 5 runs (127 to 136 atoms): 23 to 34 s each on one H100.", "ωB97M-V single point in our DFT code, with a search for lower electronic states, 5 runs (127 to 136 atoms): 56 to 76 s each on one H100.", "search for a molecule's low forms with the learned potential OrbMol-v2, 3 runs (3 to 9 atoms): 7 to 19 s each on 8 vCPUs (AMD EPYC, Intel Xeon).", "r²SCAN+rVV10 relaxation of a molecule in our DFT code, with the learned potential OrbMol-v2 choosing the steps, 3 runs (2 to 9 atoms): 11 to 53 s each on 16 vCPUs (AMD EPYC).", "r²SCAN+rVV10 single point of a molecule in our DFT code, with a search for lower electronic states, 3 runs (2 to 9 atoms): 36 to 91 s each on 8 vCPUs (AMD EPYC).", "rev-vdW-DF2 single point of a molecule in our DFT code, with a search for lower electronic states, 3 runs (2 to 9 atoms): 18 to 54 s each on 8 vCPUs (AMD EPYC).", "RPBE single point of a molecule in our DFT code, with a search for lower electronic states, 3 runs (2 to 9 atoms): 11 to 35 s each on 8 vCPUs (AMD EPYC).", "HSE06-D3(BJ) single point of a molecule in our DFT code, with a search for lower electronic states (2 atoms): 18 s on 8 vCPUs (AMD EPYC).", "ωB97M-V single point of a molecule in our DFT code, with a search for lower electronic states (2 atoms): 92 s on 8 vCPUs (AMD EPYC).", "HSE06-D3(BJ) single point of a molecule in our DFT code, with a search for lower electronic states, 2 runs (5 to 9 atoms): 11 to 17 s each on one H200.", "ωB97M-V single point of a molecule in our DFT code, with a search for lower electronic states (9 atoms): 26 s on one H200.", "ωB97M-V single point of a molecule in our DFT code, with a search for lower electronic states (5 atoms): 17 s on one H100."]}